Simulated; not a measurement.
{"material": "amorphous SiO₂/largely crystalline HfO₂ with an oxide layer of V, at 3.6×10¹⁴ cations/cm²", "family": "thinner and thicker dipole layers between amorphous silica and largely crystalline hafnia", "design": {"dopant": "V", "codopant": null, "share": 50, "cations": 4}, "added_cations_1e14_per_cm2": {"V": 3.63}, "method": "Learned potentials made this structure. NEP89 quenched the two films, and PET-MAD relaxed them, and then, with every mass set to 25 u, melted the middle of the stack at 5000 K, held it at 3200 K for 4.5 ps, cooled it to 1400 K in 9 ps and then to 100 K, and relaxed it. r²SCAN at 500 eV (PAW, Γ point, dipole correction) then relaxed it for up to 12 steps, towards 0.12 eV/Å. Atoms tagged 0 stayed where the potentials put them, and those tagged 2 moved as one body. The undoped stacks' and crystalline oxides' values were calculated beforehand in the DFT code, with the same PAW files. A threshold shift is the vacuum step of a blank, which is the same stack with a layer of HfO₂, less this stack's. The blank's layer has as many cations as this one. What HSE06 adds to the blank is taken from a blank with eight. No cell was tested for whether bonds still join the silica to the hafnia.", "check_against_measurements": "At this dose the method failed its check. With La, Al and Y, mean shifts from the blank were 0.165 V off, where predicting no shift gives 0.166, though the three came out in the measured order. From the stack with no layer, which wasn't the check's zero, they were 0.05 V off. The measured values were interpolated or scaled from other doses, and the other elements and quantities are unchecked at this one. No measured shift was compared for V.", "limits": "There is no silicon channel, gate metal or fixed charge, and the layer was put at the interface by hand. The potentials have no explicit long-range electrostatics. PET-MAD's energies favour large dipoles more than r²SCAN's do, so it probably exaggerates differences between layers. The slab's free faces can set its gap. The melt's height is fixed by an assumed volume for each oxide, which the added thickness mostly repeats.", "note": "This is one small glass. Its step scatters from glass to glass by 0.6 to 1.2 V, depending on the layer, so only the mean of many is a prediction. A state's shares are as the DFT code divides it among the atoms, and another division would give other shares.", "zero_of_the_shifts": "The blank only adds HfO₂ to HfO₂, which should shift nothing, yet its vacuum step lies 0.21 ± 0.05 V from that of the stack with no layer, for an unknown cause. So the zero of these shifts is unsure by about that much, and those from the blank were mostly more negative than the measured ones. This layer's mean shift is negative from the blank and positive from the stack with no layer, so the calculation doesn't show which way it moves a threshold.", "threshold_shift_of_all_cells_V": {"mean": -0.183, "standard_error": 0.064, "cells": 127, "mean_from_the_stack_with_no_layer": 0.032}, "r2SCAN": {"vacuum_step_hafnia_less_silica_eV": -1.371, "slab_gap_eV": 1.958, "highest_filled_state_shares": {"Si": 0.01, "O": 0.94, "Hf": 0.04, "V": 0.01}, "lowest_empty_state_shares": {"Si": 0.01, "O": 0.24, "Hf": 0.02, "V": 0.73}, "threshold_shift_V": -0.341, "largest_force_left_eV_per_angstrom": 0.073, "dopants": {"V": {"effective_coordination_number": 3.9, "oxygen_bond_angstrom": 1.726, "share_of_its_oxygens_on_Si": 0.2, "share_of_its_oxygens_on_Hf": 0.73}}, "Si_O_Si_bridges": 44, "oxygens_on_one_Si": 8, "O_O_bonds": 0}, "structure_from_the_learned_potentials": {"cell_angstrom": [10.5, 10.5, 29.0], "elements": "Si O Si O O O O Si Si Si O Si Si O O O O O Si O O O Si Si O O Si O O Si Si O Si O O O O O Si O O Si O O O O O Si Si O O O O Si Si O O O O O O Si Si O O O O Si O Si O O O Hf Hf O Hf Hf O Hf Hf O O O O O O O O O Hf Hf Hf O O O O O O O Hf Hf Hf Hf O O O O Hf O O O Hf O O Hf O O O O O Hf O O O O O Hf O O O O Hf O Hf Hf Hf Hf O O O O O Hf O V O O V O V O O O O O V O", "tags": "11111001000011011001110101010110000100111000010100101100000111001011101122211121121121111122211112121112121211111212221211212212111211111211122111111111111111", "positions_angstrom": [[6.214, 6.283, 9.888], [1.267, 1.81, 14.691], [3.033, 3.481, 10.62], [0.458, 0.535, 12.572], [7.27, 0.045, 10.226], [4.228, 0.771, 6.3], [3.615, 0.023, 8.655], [0.4, 6.722, 10.36], [8.544, 1.323, 6.416], [1.654, 8.799, 6.92], [7.317, 7.693, 6.397], [6.32, 3.353, 6.452], [8.351, 2.631, 11.461], [7.229, 2.616, 10.289], [10.498, 6.438, 8.841], [7.108, 6.978, 11.052], [8.355, 4.092, 12.139], [3.289, 8.769, 6.751], [4.272, 9.977, 7.27], [5.79, 10.391, 12.511], [9.917, 2.402, 10.999], [8.04, 9.079, 12.323], [1.027, 1.058, 6.131], [5.889, 3.144, 9.522], [3.034, 5.487, 8.317], [4.4, 2.694, 10.075], [7.544, 6.204, 7.04], [9.804, 7.811, 10.88], [8.376, 9.32, 8.28], [5.161, 10.325, 14.0], [9.59, 5.092, 12.524], [3.107, 3.1, 7.426], [0.102, 6.146, 7.262], [7.594, 2.522, 5.867], [7.888, 10.376, 6.0], [0.685, 6.948, 15.264], [9.104, 5.886, 6.733], [1.35, 9.315, 8.462], [0.427, 0.445, 14.185], [9.832, 0.03, 10.132], [0.118, 5.412, 11.288], [2.081, 4.222, 7.961], [1.308, 1.248, 7.737], [0.946, 4.78, 6.954], [2.177, 1.953, 5.353], [2.483, 2.982, 12.068], [8.712, 1.345, 8.06], [7.276, 10.447, 11.859], [7.343, 9.203, 7.0], [6.665, 4.953, 6.46], [0.056, 3.591, 16.667], [1.139, 9.95, 5.873], [7.1, 1.065, 16.709], [3.295, 6.198, 9.792], [8.544, 0.18, 9.184], [5.803, 9.532, 7.392], [6.145, 2.661, 7.931], [0.892, 7.412, 6.612], [7.179, 6.339, 8.619], [5.108, 1.252, 14.723], [1.822, 3.586, 9.477], [0.25, 0.996, 11.046], [2.012, 0.276, 8.848], [4.918, 3.121, 5.615], [2.001, 7.084, 10.299], [10.025, 1.533, 5.771], [1.704, 0.873, 10.315], [8.44, 7.61, 11.771], [5.925, 4.703, 9.93], [3.613, 2.255, 6.126], [4.732, 6.992, 9.759], [7.996, 1.326, 12.384], [1.996, 9.717, 21.798], [9.002, 8.045, 22.928], [0.263, 5.609, 21.32], [3.56, 8.926, 19.243], [8.916, 2.73, 20.678], [3.947, 0.43, 18.52], [9.012, 4.619, 21.825], [5.624, 2.225, 16.376], [5.69, 7.973, 19.177], [7.253, 6.8, 23.056], [3.642, 2.227, 17.156], [7.171, 1.218, 20.556], [5.501, 1.653, 22.502], [6.592, 6.172, 14.989], [7.284, 6.504, 19.435], [3.876, 3.756, 20.02], [0.44, 0.606, 16.888], [1.964, 1.137, 18.804], [3.744, 0.318, 22.335], [7.245, 0.317, 22.347], [5.5, 8.054, 22.922], [9.66, 7.075, 17.453], [3.789, 1.25, 20.5], [9.557, 10.403, 14.796], [9.038, 9.607, 17.846], [3.755, 9.24, 23.638], [1.796, 3.605, 18.621], [9.003, 1.649, 22.518], [10.151, 8.952, 16.196], [1.788, 3.668, 13.793], [0.065, 0.3, 18.804], [3.763, 5.612, 21.318], [3.76, 6.218, 19.24], [2.002, 1.653, 22.5], [8.187, 4.934, 17.188], [1.992, 7.146, 21.121], [10.249, 5.057, 17.905], [1.509, 8.672, 17.158], [3.488, 10.224, 16.55], [8.312, 8.151, 15.538], [2.117, 2.55, 20.498], [5.513, 4.626, 21.815], [8.992, 1.562, 18.91], [0.242, 0.315, 22.345], [5.493, 7.146, 21.116], [3.753, 6.798, 23.059], [10.47, 4.319, 13.628], [0.248, 9.235, 23.647], [5.588, 1.808, 18.682], [7.298, 0.406, 18.552], [7.242, 9.238, 23.647], [7.362, 9.043, 19.633], [2.012, 4.623, 21.817], [0.253, 6.794, 23.065], [6.174, 7.457, 17.207], [7.268, 5.61, 21.318], [0.336, 8.952, 19.599], [5.576, 9.802, 18.191], [5.357, 4.397, 17.165], [5.502, 9.718, 21.786], [1.521, 2.304, 16.838], [0.296, 1.482, 20.61], [3.414, 4.574, 17.998], [9.006, 7.855, 19.181], [5.577, 2.71, 20.7], [1.999, 8.049, 22.927], [3.448, 5.03, 10.897], [0.364, 6.37, 19.459], [10.101, 4.056, 19.706], [9.006, 7.142, 21.12], [8.996, 9.713, 21.801], [1.96, 7.698, 18.929], [5.935, 9.143, 14.845], [2.117, 6.179, 15.432], [6.894, 3.526, 15.348], [1.274, 9.601, 14.752], [6.72, 7.805, 15.629], [1.943, 5.964, 17.411], [2.832, 9.155, 15.493], [2.507, 4.139, 15.795], [8.886, 6.519, 12.912], [3.361, 7.46, 15.618], [2.426, 5.605, 13.843], [3.652, 9.671, 13.999], [6.815, 4.909, 16.257], [7.221, 3.746, 20.219]]}, "structure_after_r2SCAN": {"cell_angstrom": [10.5, 10.5, 29.0], "elements": "Si O Si O O O O Si Si Si O Si Si O O O O O Si O O O Si Si O O Si O O Si Si O Si O O O O O Si O O Si O O O O O Si Si O O O O Si Si O O O O O O Si Si O O O O Si O Si O O O Hf Hf O Hf Hf O Hf Hf O O O O O O O O O Hf Hf Hf O O O O O O O Hf Hf Hf Hf O O O O Hf O O O Hf O O Hf O O O O O Hf O O O O O Hf O O O O Hf O Hf Hf Hf Hf O O O O O Hf O V O O V O V O O O O O V O", "tags": "11111001000011011001110101010110000100111000010100101100000111001011101122211121121121111122211112121112121211111212221211212212111211111211122111111111111111", "positions_angstrom": [[6.211, 6.285, 9.884], [1.324, 1.818, 14.629], [3.038, 3.479, 10.592], [0.46, 0.551, 12.532], [7.266, 0.058, 10.208], [4.228, 0.771, 6.3], [3.615, 0.023, 8.655], [0.399, 6.731, 10.355], [8.544, 1.323, 6.416], [1.654, 8.799, 6.92], [7.317, 7.693, 6.397], [6.32, 3.353, 6.452], [8.341, 2.634, 11.46], [7.22, 2.629, 10.293], [10.498, 6.438, 8.841], [7.107, 6.969, 11.051], [8.366, 4.088, 12.15], [3.289, 8.769, 6.751], [4.272, 9.977, 7.27], [5.755, 10.413, 12.432], [9.899, 2.406, 10.969], [8.018, 9.081, 12.302], [1.027, 1.058, 6.131], [5.887, 3.148, 9.515], [3.034, 5.487, 8.317], [4.399, 2.691, 10.056], [7.544, 6.204, 7.04], [9.803, 7.818, 10.877], [8.376, 9.32, 8.28], [5.134, 10.345, 13.924], [9.595, 5.1, 12.514], [3.107, 3.1, 7.426], [0.102, 6.146, 7.262], [7.594, 2.522, 5.867], [7.888, 10.376, 6.0], [0.777, 6.918, 15.123], [9.104, 5.886, 6.733], [1.35, 9.315, 8.462], [0.449, 0.478, 14.137], [9.831, 0.022, 10.126], [0.112, 5.415, 11.272], [2.081, 4.222, 7.961], [1.308, 1.248, 7.737], [0.946, 4.78, 6.954], [2.177, 1.953, 5.353], [2.49, 2.962, 12.027], [8.712, 1.345, 8.06], [7.263, 10.453, 11.837], [7.343, 9.203, 7.0], [6.665, 4.953, 6.46], [0.129, 3.6, 16.574], [1.139, 9.95, 5.873], [7.139, 1.065, 16.587], [3.294, 6.202, 9.79], [8.544, 0.18, 9.184], [5.803, 9.532, 7.392], [6.145, 2.661, 7.931], [0.892, 7.412, 6.612], [7.179, 6.339, 8.619], [5.091, 1.28, 14.639], [1.815, 3.587, 9.469], [0.244, 1.011, 11.014], [2.012, 0.276, 8.848], [4.918, 3.121, 5.615], [2.001, 7.084, 10.299], [10.025, 1.533, 5.771], [1.701, 0.888, 10.301], [8.438, 7.613, 11.761], [5.915, 4.707, 9.92], [3.613, 2.255, 6.126], [4.731, 6.994, 9.758], [7.984, 1.325, 12.375], [2.059, 9.773, 21.68], [9.065, 8.101, 22.811], [0.326, 5.665, 21.202], [3.588, 8.983, 19.134], [8.972, 2.781, 20.561], [4.003, 0.493, 18.43], [9.075, 4.675, 21.708], [5.696, 2.252, 16.255], [5.747, 8.039, 19.072], [7.316, 6.856, 22.938], [3.714, 2.286, 17.085], [7.241, 1.283, 20.445], [5.563, 1.709, 22.385], [6.587, 6.206, 14.893], [7.345, 6.55, 19.316], [3.936, 3.806, 19.909], [0.528, 0.604, 16.807], [2.018, 1.193, 18.714], [3.806, 0.374, 22.218], [7.307, 0.373, 22.229], [5.563, 8.11, 22.804], [9.727, 7.128, 17.331], [3.853, 1.312, 20.392], [9.567, 10.47, 14.754], [9.091, 9.654, 17.755], [3.818, 9.296, 23.521], [1.851, 3.663, 18.52], [9.066, 1.705, 22.401], [10.178, 8.996, 16.1], [1.819, 3.687, 13.726], [0.121, 0.348, 18.713], [3.826, 5.668, 21.201], [3.81, 6.262, 19.125], [2.065, 1.709, 22.383], [8.268, 4.98, 17.028], [2.054, 7.202, 21.004], [10.333, 5.092, 17.778], [1.57, 8.669, 17.012], [3.524, 10.249, 16.487], [8.363, 8.174, 15.405], [2.173, 2.61, 20.394], [5.576, 4.682, 21.698], [9.051, 1.619, 18.792], [0.305, 0.371, 22.228], [5.556, 7.201, 20.998], [3.815, 6.854, 22.941], [10.501, 4.35, 13.615], [0.311, 9.291, 23.529], [5.669, 1.872, 18.568], [7.361, 0.454, 18.441], [7.305, 9.294, 23.529], [7.422, 9.094, 19.536], [2.075, 4.679, 21.699], [0.316, 6.85, 22.947], [6.277, 7.577, 17.108], [7.331, 5.666, 21.2], [0.408, 8.995, 19.472], [5.623, 9.867, 18.136], [5.435, 4.448, 17.051], [5.565, 9.774, 21.669], [1.594, 2.321, 16.738], [0.352, 1.542, 20.502], [3.481, 4.588, 17.884], [9.051, 7.894, 19.058], [5.643, 2.766, 20.582], [2.062, 8.105, 22.809], [3.447, 5.024, 10.884], [0.432, 6.413, 19.337], [10.154, 4.107, 19.584], [9.068, 7.198, 21.003], [9.059, 9.769, 21.683], [2.024, 7.728, 18.81], [5.962, 9.19, 14.752], [2.21, 6.178, 15.319], [6.943, 3.537, 15.212], [1.276, 9.609, 14.666], [6.764, 7.851, 15.506], [2.017, 5.987, 17.283], [2.827, 9.161, 15.462], [2.57, 4.144, 15.708], [8.889, 6.525, 12.906], [3.432, 7.486, 15.52], [2.546, 5.578, 13.736], [3.634, 9.691, 13.952], [6.877, 4.933, 16.12], [7.284, 3.805, 20.109]]}, "run_times": ["melt and quench of 2 cells with the learned potential PET-MAD, 64 runs (158 atoms): 4,164 to 5,514 s each on 4 vCPUs (AMD EPYC).", "r²SCAN relaxation, 128 runs (158 atoms): 107 to 878 s each on 16 vCPUs (AMD EPYC, Intel Xeon).", "HSE06 single point, 4 runs (158 atoms): 490 to 1,251 s each on 16 vCPUs (AMD EPYC, Intel Xeon)."]}